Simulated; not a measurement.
{"property": "how strain changes a hop's barrier", "host": "fcc Rh", "formula": "Rh", "defect": "vanadium on a site of Rh paired with a vacancy of Rh", "symbol": "V_Rh–v_Rh", "method": "Plane-wave PAW DFT, in a supercell of 108 sites with 4×4×4 k-points, Methfessel–Paxton smearing of 0.2 eV and the defect's own symmetry, at 0 K and without vibrations, dispersion or spin–orbit coupling. The starts are the lowest form and the highest saddle of the lowest path for long-range travel that a search with elastic bands had found in r²SCAN, without strain and with an older build. That path keeps the vacancy within 3.9 Å of the guest. PBEsol relaxed the atoms to 0.005 eV/Å without strain, and to 0.01 at each strain of the series. The saddle, to twice those forces, came from a minimum-mode search on 2×2×2 k-points that tested its curvature and order once but not its ends, and was mostly followed by relaxations across that mode and our own Newton steps along it. r²SCAN and RPBE each moved the atoms again, without strain. Each method has its own lattice and elastic constants, and its cutoff's middle is 390 eV in PBEsol, 450 eV in r²SCAN and 390 eV in RPBE. Each relaxed cell was searched for lower electronic states of that symmetry. A strained one starts from the unstrained structure and magnetic order, so another form may come lower under strain. Dipoles come from the stress less the perfect supercell's, averaged over the defect's own symmetry.", "known_error": "This kind missed its check against measurements. The main methods missed five measured migration volumes, all small and four of them in metals, by 93% of their mean size on average, and one in its sign. PBEsol came within 15% on average of ten activation volumes of diffusion in Cu, Ag, Au and Al, but those are mostly the vacancy's formation. Five interstitials' anisotropies at rest in bcc metals came within 4% on average, though four were measured only as one range. No compound or saddle's anisotropy was checked. The k-mesh suits the barrier and the migration volume, in which its error mostly cancels, but is coarse for each state's own relaxation volume and dipole. ", "definitions": "Strain and stress are positive in tension. The conventional cell's a lies along x and its b in the plane of x and y, and tensors are listed as xx, yy, zz, yz, xz and xy. The elastic dipole is minus the formation energy's slope in the strain, with the atoms' chemical potentials fixed. The relaxation volume is that energy's slope in the pressure, where 1 Å³ is 6.24 meV/GPa. It's the crystal's change of volume at a fixed number of sites. An atom's listed neighbours are only its nearest, and may leave out bonds that are over about a tenth longer. So these volumes and the series leave out the new site that a vacancy's atom may take elsewhere, which its formation volume and enthalpy would include. The barrier is the saddle's energy over the lowest form's, which needn't lie beside it, and leaves out the defect's formation. The migration dipole is the saddle's less the mean over the lowest form's orientations, and a positive migration volume means that pressure raises the barrier. Under biaxial strain the crystal is a film on the named plane with a free face, and under uniaxial stress a bar along the named direction with free sides, both by linear elasticity. Slopes are for the printed orientation under each equivalent plane or direction. The series takes at each sign the one that lowers the energy most, as if the defect could turn, and does so for the form and the saddle separately, so it gives the easiest copy of this hop, which needn't be enough for long-range travel. The barrier's slopes hold only while a strain splits the lowest form's orientations by less than kT.", "notes": ["Another saddle on the path lay within 0.15 eV of this one, and could become the highest under strain.", "Another form lay within 0.15 eV of the lowest, and could fall below it under strain."], "host_crystal": {"space_group": "Fm-3m", "a_b_c_Å": {"PBEsol": [3.78, 3.78, 3.78], "r²SCAN": [3.8, 3.8, 3.8], "RPBE": [3.853, 3.853, 3.853]}, "volume_per_atom_Å3": {"PBEsol": 13.5, "r²SCAN": 13.72, "RPBE": 14.3}, "bulk_modulus_GPa": {"PBEsol": 296, "r²SCAN": 282, "RPBE": 239}, "elastic_constants_in_PBEsol_GPa": {"C11": 473, "C12": 208, "C44": 214}}, "lowest_form": {"structure_in_PBEsol": {"point_group_within_0.04_Å": "4mm", "in_words": "One V has 12 Rh at 2.64 to 2.66 Å, and lies on a site of Rh, which in the perfect crystal has 12 neighbours at a mean 2.67 Å. A site of Rh, which in the perfect crystal has 12 neighbours at a mean 2.67 Å, is empty, with 12 Rh at 2.63 to 2.64 Å from its middle.", "nearest_atoms_Å": ["V 1.88 0.00 0.00", "Rh -1.88 1.86 1.86", "Rh -1.88 -1.86 1.86", "Rh -1.88 1.86 -1.86", "Rh -1.88 -1.86 -1.86", "Rh 0.00 1.85 0.00", "Rh 0.00 0.00 1.85", "Rh 1.89 1.86 1.86", "Rh -3.75 1.86 0.00", "Rh -3.75 0.00 1.86", "Rh 0.00 -1.85 0.00", "Rh 1.89 -1.86 1.86", "Rh 0.00 0.00 -1.85", "Rh 1.89 1.86 -1.86", "Rh -3.75 -1.86 0.00", "Rh -3.75 0.00 -1.86", "Rh 1.89 -1.86 -1.86", "Rh 3.77 1.87 0.00", "Rh 3.77 0.00 1.87", "Rh 3.77 -1.87 0.00"]}, "Bader_charges_and_volumes_in_PBEsol": "V +1.18 e and 9.1 Å³", "elastic_dipole_eV": {"PBEsol": [-10.0, -10.7, -10.7, 0.0, 0.0, 0.0], "r²SCAN": [-9.9, -10.4, -10.4, 0.0, 0.0, 0.0], "RPBE": [-8.3, -8.9, -8.9, 0.0, 0.0, 0.0]}, "relaxation_volume_Å3": {"PBEsol": -5.6, "r²SCAN": -5.8, "RPBE": -5.8}}, "saddle": {"structure_in_PBEsol": {"point_group_within_0.04_Å": "m", "in_words": "One V has 1 Rh at 2.28 Å and 7 Rh at 2.51 to 2.63 Å, and lies 0.19 Å from a site of Rh, which in the perfect crystal has 12 neighbours at a mean 2.67 Å. One Rh lies between the sites, with 1 V at 2.28 Å and 3 Rh at 2.45 to 2.60 Å. A site of Rh, which in the perfect crystal has 12 neighbours at a mean 2.67 Å, is empty, with 10 Rh at 2.60 to 2.79 Å and 1 V at 2.83 Å from its middle. A second has the same distances.", "nearest_atoms_Å": ["V -1.52 -0.71 -0.71", "Rh 0.41 0.15 0.15", "Rh -1.45 1.28 1.28", "Rh 2.58 -0.69 -0.69", "Rh -3.22 -2.56 -0.67", "Rh -3.22 -0.67 -2.56", "Rh -3.21 1.22 -0.68", "Rh -3.21 -0.68 1.22", "Rh -1.33 -2.53 -2.53", "Rh 0.56 3.04 1.19", "Rh 0.56 1.19 3.04", "Rh 0.56 -2.48 -0.63", "Rh 0.56 -0.63 -2.48", "Rh 2.51 1.23 1.23", "Rh -1.30 -2.50 1.20", "Rh -1.30 1.20 -2.50", "Rh 0.56 -2.53 3.09", "Rh 0.56 3.09 -2.53", "Rh -1.32 3.09 -0.67", "Rh -1.32 -0.67 3.09"]}, "Bader_charges_and_volumes_in_PBEsol": "V +1.17 e and 8.9 Å³; Rh -0.09 e and 16.6 Å³", "elastic_dipole_eV": {"PBEsol": [1.0, -9.0, -9.0, 0.3, -1.7, -1.7], "r²SCAN": [0.7, -8.3, -8.3, 0.3, -1.7, -1.7], "RPBE": [1.4, -7.1, -7.1, 0.3, -1.5, -1.5]}, "relaxation_volume_Å3": {"PBEsol": -3.1, "r²SCAN": -3.0, "RPBE": -2.9}}, "hop": {"largest_moves_between_its_ends": "Rh by (0.0, 1.8, -1.8) Å", "barrier_eV": {"PBEsol": 1.74, "r²SCAN": 1.59, "RPBE": 1.48}, "migration_dipole_eV": {"PBEsol": [11.4, 1.4, 1.4, 0.3, -1.7, -1.7], "r²SCAN": [10.9, 2.0, 2.0, 0.3, -1.7, -1.7], "RPBE": [10.1, 1.6, 1.6, 0.3, -1.5, -1.5]}, "migration_volume_Å3": {"PBEsol": 2.6, "r²SCAN": 2.8, "RPBE": 3.0}, "slopes_of_the_barrier": {"meV_per_%_of_biaxial_strain": {"(1 1 1)": {"PBEsol": -101, "r²SCAN": -103, "RPBE": -92}, "(1 -1 -1)": {"PBEsol": -31, "r²SCAN": -34, "RPBE": -33}, "(1 1 -1), (1 -1 1)": {"PBEsol": -73, "r²SCAN": -75, "RPBE": -69}}, "meV_per_%_of_strain_under_uniaxial_stress": {"[1 0 0]": {"PBEsol": -105, "r²SCAN": -97, "RPBE": -91}, "[0 1 0], [0 0 1]": {"PBEsol": 25, "r²SCAN": 20, "RPBE": 19}}}, "classical_rates_with_an_assumed_prefactor_of_1e13_per_s": {"at_400_°C": {"log10_of_hops_per_s": {"PBEsol": 0.0, "r²SCAN": 1.1, "RPBE": 1.9}, "factor_at_1_GPa_of_pressure": {"PBEsol": 0.76, "r²SCAN": 0.74, "RPBE": 0.73}, "range_of_the_methods_in_decades": 1.9}}}, "agreement_of_the_methods": "Each of the defect's volumes and slopes has 3 methods. Of the 8 that aren't close to zero, they agree on every sign, and their range is a median 9% of the largest size.", "series_in_PBEsol": {"hydrostatic_pressure": {"volume_change_%": [-1.5, 0.0, 1.5], "pressure_GPa": [4.63, 0.0, -4.26], "lowest_form": {"mean_distance_from_V_to_its_12_nearest_Rh_Å": [2.63, 2.643, 2.655], "mean_distance_from_an_empty_site_of_Rh_to_its_neighbours_Å": [2.618, 2.635, 2.652]}, "saddle": {"mean_distance_from_V_to_its_3_nearest_Rh_Å": [2.425, 2.434, 2.441], "mean_distance_from_an_empty_site_of_Rh_to_its_neighbours_less_any_that_has_left_its_site_Å": [2.668, 2.684, 2.7]}, "barrier_eV": [1.808, 1.737, 1.666]}, "biaxial_strain_on_(1 1 1)_unless_another_is_named": {"strain_%": [-2.0, -1.0, 0.0, 1.0, 2.0], "stress_GPa": [-14.8, -6.96, 0.0, 6.14, 11.53], "volume_change_per_unit_strain": 1.47, "lowest_form": {"mean_distance_from_V_to_its_12_nearest_Rh_Å": [2.618, 2.63, 2.643, 2.655, 2.668], "mean_distance_from_an_empty_site_of_Rh_to_its_neighbours_Å": [2.602, 2.618, 2.635, 2.652, 2.669]}, "saddle": {"plane": ["(1 -1 -1)", "(1 -1 -1)", null, "(1 1 1)", "(1 1 1)"], "mean_distance_from_V_to_its_3_nearest_Rh_Å": [2.386, 2.41, 2.434, 2.434, 2.432], "mean_distance_from_an_empty_site_of_Rh_to_its_neighbours_less_any_that_has_left_its_site_Å": [2.655, 2.669, 2.684, 2.698, 2.713]}, "barrier_eV": [1.765, 1.76, 1.737, 1.63, 1.511]}, "uniaxial_stress_along_[1 0 0]_unless_another_is_named": {"strain_%": [-1.0, 0.0, 1.0], "stress_GPa": [-3.49, 0.0, 3.43], "volume_change_per_unit_strain": 0.39, "lowest_form": {"direction": ["[0 1 0]", null, "[1 0 0]"], "mean_distance_from_V_to_its_12_nearest_Rh_Å": [2.639, 2.643, 2.646], "mean_distance_from_an_empty_site_of_Rh_to_its_neighbours_Å": [2.631, 2.635, 2.639]}, "saddle": {"direction": ["[0 1 0]", null, "[1 0 0]"], "mean_distance_from_V_to_its_3_nearest_Rh_Å": [2.438, 2.434, 2.449], "mean_distance_from_an_empty_site_of_Rh_to_its_neighbours_less_any_that_has_left_its_site_Å": [2.679, 2.684, 2.688]}, "barrier_eV": [1.71, 1.737, 1.637]}}, "run_times": ["PBEsol relaxation and search for lower states of the perfect supercell, in the DFT code (108 atoms): 56 s on 32 vCPUs (AMD EPYC).", "PBEsol relaxation and search for lower states, in the DFT code (107 atoms): 314 s on 32 vCPUs (AMD EPYC).", "PBEsol relaxations and searches for lower states under strain of the perfect supercell, in the DFT code, 5 runs (108 atoms): 118 to 421 s each on 32 vCPUs (AMD EPYC).", "PBEsol relaxations and searches for lower states under strain, in the DFT code, 3 runs (107 atoms): 782 to 3,344 s each on 32 vCPUs (AMD EPYC 9755, Intel Xeon).", "PBEsol saddle search, in the DFT code (107 atoms): 1,058 s on 32 vCPUs (AMD EPYC).", "PBEsol saddle search and search for lower states, in the DFT code (107 atoms): 765 s on 32 vCPUs (Intel Xeon).", "PBEsol saddle searches and searches for lower states under strain, in the DFT code, 3 runs (107 atoms): 2,205 to 4,690 s each on 32 vCPUs (AMD EPYC, Intel Xeon).", "PBEsol saddle searches and searches for lower states under strain, in the DFT code, in which at least one calculation stopped for want of memory (107 atoms): 749 s on 32 vCPUs (Intel Xeon).", "r²SCAN relaxation and search for lower states of the perfect supercell, in the DFT code (108 atoms): 114 s on 32 vCPUs (AMD EPYC).", "r²SCAN relaxation and search for lower states, in the DFT code (107 atoms): 472 s on 32 vCPUs (AMD EPYC).", "r²SCAN saddle search and search for lower states, in the DFT code (107 atoms): 3,263 s on 32 vCPUs (Intel Xeon).", "RPBE relaxation and search for lower states of the perfect supercell, in the DFT code (108 atoms): 70 s on 32 vCPUs (AMD EPYC).", "RPBE relaxation and search for lower states, in the DFT code (107 atoms): 247 s on 32 vCPUs (AMD EPYC).", "RPBE saddle search and search for lower states, in the DFT code (107 atoms): 923 s on 32 vCPUs (Intel Xeon)."]}